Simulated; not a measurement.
{"formula": "La6IrPd5", "space_group": "Immm", "property": "relaxed structure and formation energy", "method": {"name": "r²SCAN", "program": "dft", "known_error": "On alloys and other crystals with few anions or none in our tests, it missed measured formation enthalpies by 0.05 eV per atom and volumes by 1.5% on average. Its competing phases and elements may have used any of our builds. Put on one zero, their energies agreed within 0.13 meV per atom in nine of ten, but about one magnetic run in fifty ended in another state."}, "notes": ["A learned potential took the relaxation's first steps, and DFT finished it. No distortion of lower symmetry was looked for, except any that an order of spins or orbitals brings, so the crystal may be unstable against one.", "The values with spin–orbit coupling rest on a further run, with no atom moved. All the others leave it out.", "The hull is built from a list of measured and predicted phases of these elements, in the same method. Most of those were relaxed by a learned potential and then loosely by DFT, which in a few left the potential's cell as it was.", "In our tests the cohesive energies of 22 transition metals missed by 0.4 eV per atom on average, and a compound carries its elements' errors in proportion.", "The states at the Fermi level are averaged over about 0.1 eV.", "A label such as La1 counts that element's sites, in the structure's order.", "The formation energy is relative to double hcp La, fcc Ir and fcc Pd (ferromagnetic in r²SCAN, unlike the real metal; the moments lower that metal by about 10 meV per Pd atom).", "Our list of phases has no other structure of this formula, so none was compared."], "values": {"formation_energy_eV_per_atom": -0.773, "energy_above_hull_meV_per_atom": 73, "cohesive_energy_eV_per_atom": 5.04, "band_gap_eV": 0.0, "states_at_fermi_level_per_eV_per_atom": 0.7, "unenhanced_sommerfeld_coefficient_mJ_per_K2_per_mol_of_atoms": 1.64, "density_g_per_cm3": 8.85, "volume_Å3_per_atom": 24.36, "magnetic_order": "none", "formation_energy_with_spin_orbit_eV_per_atom": -0.768, "band_gap_with_spin_orbit_eV": 0.0, "states_at_fermi_level_with_spin_orbit_per_eV_per_atom": 0.69, "dimensions_of_bonding": 3, "is_polar": false, "nearest_neighbours_Å": {"La–Ir": 3.08, "La–Pd": 3.09}, "neighbours": {"La1": "2 Ir at 3.11 Å, 6 Pd (2 at 3.20, 2 at 3.24 and 2 at 3.31 Å) and 6 La (1 at 3.49, 4 at 3.59 and 1 at 3.82 Å)", "La2": "1 Ir at 3.08 Å, 7 Pd at 3.09 to 3.20 Å and 6 La at 3.57 to 3.77 Å", "Ir": "8 La (4 at 3.08 and 4 at 3.11 Å) and 2 Pd at 3.66 Å", "Pd1": "8 La (4 at 3.13 and 4 at 3.20 Å), 2 Ir at 3.66 Å and 4 Pd at 3.67 Å", "Pd2": "8 La (2 at 3.09, 4 at 3.14 and 2 at 3.31 Å) and 4 Pd (2 at 3.48 and 2 at 3.66 Å)", "Pd3": "8 La (4 at 3.18, 2 at 3.20 and 2 at 3.24 Å) and 6 Pd (2 at 3.48, 2 at 3.66 and 2 at 3.67 Å)"}, "lowest_mixture_of_other_formulas": [{"formula": "LaPd", "space_group": "Cmcm", "share_of_atoms": 0.667, "formation_energy_eV_per_atom": -0.844, "structure_is_from": "the Materials Project"}, {"formula": "La2IrPd", "space_group": "P2_1/m", "share_of_atoms": 0.333, "formation_energy_eV_per_atom": -0.851, "structure_is_from": "OQMD"}], "energy_above_that_mixture_meV_per_atom": 73}, "structure": {"cell": {"a": 5.139, "b": 7.312, "c": 15.56}, "sites": [["La", "4g", 0, 0.2388, 0], ["La", "8l", 0, 0.2557, 0.3388], ["Ir", "2b", 0, 0.5, 0.5], ["Pd", "2c", 0.5, 0.5, 0], ["Pd", "4i", 0, 0, 0.181], ["Pd", "4j", 0.5, 0, 0.3315]], "relaxed_in": "r²SCAN", "before_relaxation": {"source": "a calculated one from the Alexandria database", "space_group": "Immm", "cell": {"a": 5.173, "b": 7.27, "c": 15.654}, "sites": [["La", "4g", 0, 0.2397, 0], ["La", "8l", 0, 0.2552, 0.3384], ["Ir", "2b", 0, 0.5, 0.5], ["Pd", "2c", 0.5, 0.5, 0], ["Pd", "4i", 0, 0, 0.1782], ["Pd", "4j", 0.5, 0, 0.3312]]}}, "notes_on_the_results": {"notes": ["No lower state came from starting with parallel or opposed spins."]}, "run_times": {"relaxation_and_ground_state": ["The learned potential PET-MAD, first guess at the structure, which DFT may not use (12 atoms): 11 s on 4 vCPUs (Intel Xeon).", "r²SCAN single point, 9 runs (12 atoms): from 19 s (135 k-points, light settings) to 65 s (135 k-points, spin-polarised, light settings) on 4 vCPUs (Intel Xeon), summing to 5.7 min.", "r²SCAN single point, 3 runs: from 17 s (12 atoms, 320 k-points) to 41 s (24 atoms, 64 k-points, spin-polarised, light settings) on 16 vCPUs (Intel Xeon), summing to 87 s.", "r²SCAN relaxation (12 atoms, 135 k-points, 6 steps): 10 s on 16 vCPUs (AMD EPYC).", "r²SCAN single point with band energies (12 atoms, 160 k-points, bands at 162 k-points): 23 s on 16 vCPUs (Intel Xeon).", "r²SCAN single point with density of states (12 atoms, 72 k-points, 576-point k-mesh for the density of states): 8 s on 16 vCPUs (AMD EPYC).", "r²SCAN+SOC single point with density of states (12 atoms, 72 k-points, 576-point k-mesh for the density of states): 1.9 min on 16 vCPUs (Intel Xeon).", "Together these used 88 vCPU-minutes."]}}